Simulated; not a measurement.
{"formula": "Sr2MgIr4Sn3", "space_group": "P-4m2", "property": "optical response and colour of a metal", "method": {"name": "r²SCAN", "program": "dft", "known_error": "In our tests on 21 metals, its reflectance near 633 nm missed the measured one by 4 percentage points in the median, but by 19 to 28 in copper, TiN and AuAl₂, and in an earlier test by 38 in VN."}, "notes": ["The spectrum is that of independent particles, without local fields or spin–orbit coupling. The free electrons' damping isn't calculated, but taken as 0.1 eV. The transitions between bands are smeared by 0.1 eV, and their lifetimes, which would smooth peaks and dips, are left out.", "A reflectance is a flat surface's at normal incidence, and the colour is that of its mirror reflection in daylight. They and ε are means over polarisations. The film is free-standing and has that mean ε, and the sunlight is AM1.5G. The sphere is far smaller than the wavelength, and a value for a range is a mean over photon energy.", "The lowest plasmon is taken as the first energy at which ε₁ rises through zero with an ε₂ under 2, or under 5 if that zero is sharp. The strongest peak of energy loss can lie far higher. Over 8 eV ε₁ often grazes zero, so the plasmon can be many eV wide, and another zero could have counted. Its energy hasn't been tested against measurement."], "values": {"unscreened_plasma_energy_of_free_electrons_eV": 3.47, "least_unscreened_plasma_energy_over_polarisations_eV": 3.28, "polarisation_of_plasmon_and_onset": "none, as they are those of the mean ε", "lowest_plasmon_eV": 13.68, "interband_onset_eV": null, "reflectance_percent": {"450 nm": 54, "550 nm": 52, "633 nm": 56, "650 nm": 56}, "permittivity_at_633_nm": {"ε1": -1.9, "ε2": 19}, "interband_ε2": {"0.5 eV": 59, "0.75 eV": 41, "1 eV": 29, "1.25 eV": 26, "1.5 eV": 21, "2 eV": 18, "3 eV": 9.4, "5 eV": 4.6}, "plasmonic_quality_−ε1/ε2_at_633_nm": 0.1, "colour_CIELAB": {"L*": 78, "a*": 2, "b*": 0, "C*": 2}, "sunlight_absorbed_by_an_opaque_piece_percent": 43, "daylight_through_a_10_nm_film_percent": 27, "width_of_hyperbolic_range_eV": 0.0, "absorption_of_a_small_sphere_in_water_um2_per_um3": {"400 to 700 nm": 20, "700 to 1350 nm": 5.5}, "mean_interband_ε2_from_800_to_2500_nm": 33}, "structure": {"cell": {"a": 4.417, "c": 11.161}, "sites": [["Sr", "2g", 0, 0.5, 0.2528], ["Mg", "1a", 0, 0, 0], ["Ir", "1c", 0.5, 0.5, 0.5], ["Ir", "1d", 0, 0, 0.5], ["Ir", "2g", 0, 0.5, 0.8651], ["Sn", "1b", 0.5, 0.5, 0], ["Sn", "2g", 0, 0.5, 0.6279]], "relaxed_in": "r²SCAN", "starting_structure": "a calculated one from the Alexandria database"}, "ground_state": {"method": "r²SCAN", "program": "dft", "energy_above_hull_meV_per_atom": 25, "magnetic_order": "none"}, "notes_on_the_results": {"notes": ["The free electrons' plasma energy is 3.47 eV (3.6 across c and 3.3 along c). The mean ε₁ first rises through zero at 1.64 eV, but with an ε₂ of 20 that is too damped to count as a plasmon. The lowest zero that is sharp, or has little loss, is the plasmon at 13.68 eV.", "Up to 8 eV, the mean ε₂ of the transitions between bands has a local peak of 59 at 0.5 eV. It is already over 1 at 0.3 eV, the lowest energy that is looked at, so no onset is given. A clear window, in which it stays under 1 just above the plasmon, is looked for only where the plasmon lies under 5 eV.", "At 633 nm, depending on the polarisation, it reflects 55% across c and 57% along c, a contrast of 2 points.", "Between 0.5 and 5 eV, a small sphere of it in water absorbs with its most prominent peak at 4.24 eV, where its cross-section for each volume is 73 μm² per μm³ and ε is −1.5 + 4.8i for the polarisation that absorbs most. The sphere's plasmon needs ε₁ near −3.5 and a small ε₂.", "From 0.85 eV to 1.93 eV, ε₁ is negative for one polarisation and positive for another, and that is the widest of several such stretches. But to count as hyperbolic it has to be larger in size than ε₂ in both, and no such range is 0.05 eV wide. Within that stretch it comes nearest at 1.08 eV, where ε is 8.5 + 24i across c and −23 + 40i along c."]}, "run_times": {"this_property": ["r²SCAN single point with independent-particle optics (10 atoms, 294 k-points, 147-point k-mesh for the optics, 166 bands, k·p interpolation between the k-points): 2.3 min on 4 vCPUs (AMD EPYC)."]}}